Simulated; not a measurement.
{"formula": "TlBrF2", "space_group": "C2/m", "property": "effective masses", "method": {"name": "r²SCAN+rVV10 without spin–orbit coupling or phonons, as the bare bands' conductivity masses, averaged over each edge's carriers at 300 K", "program": "The DFT code and BoltzTraP2 26.3.1", "known_error": "In our tests against HSE06 with spin–orbit coupling, r²SCAN's mean masses were 8% off for the electrons of 12 semiconductors and 13% off for the holes of nine, which were mostly too light."}, "notes": ["The layers lie in the ab plane.", "A carrier's mass is the harmonic mean over directions.", "The distance to the next band is the least at one k-point, among the states within 0.1 eV of the edge.", "Spin–orbit coupling on its heavy atoms can change the masses markedly.", "Coordinates of k are in the reciprocal axes of the conventional cell.", "The remaining notes are on the crystal's structure and ground state.", "The gap of a halide in r²SCAN+rVV10 is typically 25 to 35% too narrow, by our tests."], "values": {"electron_mass_mₑ": 0.39, "electron_masses_by_direction_mₑ": {"at 3° from [101]": 0.26, "along b": 0.41, "at 9° from [10−1]": 0.72}, "electron_mass_within_layers_mₑ": 0.38, "electron_density_of_states_mass_mₑ": 0.41, "effective_density_of_conduction_states_at_300_K_per_cm3": 6.6e+18, "conduction_bottom_at": "Γ", "distance_to_the_next_conduction_band_eV": 1.63, "hole_mass_mₑ": 1.9, "hole_masses_by_direction_mₑ": {"at 11° from [101]": 1.0, "at 16° from [10−1]": 1.8, "along b": 17}, "hole_mass_within_layers_mₑ": 2.2, "hole_density_of_states_mass_mₑ": 5.3, "effective_density_of_valence_states_at_300_K_per_cm3": 3.1e+20, "valence_top_at": "near k = (0.46, 0, −0.53)", "distance_to_the_next_valence_band_eV": 0.0}, "structure": {"cell": {"a": 5.649, "b": 11.596, "c": 5.147, "beta": 95.97}, "sites": [["Tl", "4g", 0, 0.162, 0], ["Br", "4i", 0.2479, 0, 0.2829], ["F", "8j", 0.1958, 0.3001, 0.2249]], "relaxed_in": "r²SCAN+rVV10", "starting_structure": "a calculated one, made by putting other elements into a structure from the Materials Project or the Crystallography Open Database and relaxing it with the learned potential PET-OMat"}, "ground_state": {"method": "r²SCAN+rVV10", "program": "dft", "energy_above_hull_meV_per_atom": 58, "magnetic_order": "none"}, "run_times": {"this_property": ["r²SCAN+rVV10 single point with band energies, 5 runs (8 atoms, 64 k-points): from 5 s (bands at 103 k-points) to 11 s (bands at 320 k-points) on 16 vCPUs, summing to 38 s.", "r²SCAN+rVV10 single point with band energies (8 atoms, 64 k-points, bands at 1 k-point): 7 s on 4 vCPUs (Intel Xeon).", "BoltzTraP2, band interpolation and Boltzmann transport (8 atoms, 3 bands, 618 irreducible k-points): 7 s on 4 vCPUs (AMD EPYC).", "Together these used 11 vCPU-minutes."]}}